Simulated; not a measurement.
{"material": "amorphous Si₀.₇In₀.₃O₁.₈₅ on 4H-SiC", "family": "amorphous insulators on GaN and silicon carbide", "design": {"channel": "4H-SiC", "host": "Si", "guest": "In", "share": 0.3, "nitrogen": 0}, "what": "one periodic stack of amorphous Si₀.₇In₀.₃O₁.₈₅ and 4H-SiC(0001), with two interfaces", "formula": "In12C120H24O86Si148", "method": "Quenched from the melt with the learned potential PET-MAD, and partly relaxed in r²SCAN with the channel's inner planes held. The barriers use this stack's line-up, HSE06 edges for the channel, and dielectric-dependent PBE0 edges for the vibrating glass. The channel is two mirrored halves, whose backs are capped with hydrogen and face each other across a gap.", "check_against_measurements": {"summary": "Barriers for holes were compared with 18 photoemission values from three groups, mostly of simple oxides on GaN. A change of insulator within one group's values was 0.63 eV off, against 1.03 eV for predicting no change, but among the metal oxides alone it was hardly better than predicting no change. Barriers for electrons failed the same check (1.6 eV off, no better than no change), and oxynitrides, the interface's own dipole and the other properties are unchecked.", "properties": {"barrier for holes": {"bar": "missed, with an error in a change of 0.63 eV, where 0.5 was allowed and predicting no change gives 1.03", "least_change_taken_as_resolved": "0.65 eV"}}, "failed": {"barrier for electrons": "an error in a change of 1.63 eV, against a bar of 0.50 and 1.60 for predicting no change"}}, "known_limit": "Against 12 measured cases on GaN and SiC, ten of this method's conduction edges were within about 0.8 eV, as often high as low. MgO's was about 3 eV too low, and that of an oxide of Al and Ti 1.5 eV too high. So a change in the barrier for electrons between insulators was no better than predicting none.", "caveats": ["By our own rule, a cell is partly crystallised if its cations' strongest Bragg peak is over half a perfect crystal's. Glassy ones have 0.15 to 0.4 of it, and some lie between.", "The hybrid's gaps of these glasses can miss those of real films by about 2 eV either way. Silica's is 9.9 eV against a measured 8.9 (Afanas'ev and Stesmans, 2000), and MgO's barriers on GaN are 2.3 eV for holes and 0.1 for electrons, against a measured 1.2 and 2.8 (Supardan and colleagues, 2019)."], "against_photoemission": "This very pair wasn't compared. In the check's SiO₂ on 4H-SiC, the insulator's conduction edge over the channel's valence edge is 0.13 eV above one group's measured value, and the barrier for holes is 0.88 eV above one group's measured value. This design may miss by another amount.", "quench_ps": 13.8, "partly_crystallised": false, "strongest_bragg_peak_of_the_cations": 0.255, "barriers_ev": {"electrons": null, "holes": null}, "r2scan_gap_at_one_k_point_ev": 0.196, "largest_force_left_ev_angstrom": 0.463, "structure_from_learned_potential": {"lattice_angstrom": [[9.228, 5.328, 0.0], [-9.228, 5.328, 0.0], [0.0, 0.0, 48.383]], "sites_fractional": [["Si", 0.9993, 0.4977, 0.5671], ["Si", 0.1665, 0.8364, 0.5654], ["Si", 0.0022, 0.0025, 0.5686], ["Si", 0.165, 0.3373, 0.5653], ["Si", 0.3342, 0.6744, 0.5659], ["Si", 0.3347, 0.1766, 0.5667], ["Si", 0.5022, 0.5091, 0.5683], ["Si", 0.6697, 0.8395, 0.5659], ["Si", 0.497, 0.0026, 0.5661], ["Si", 0.6663, 0.3375, 0.5675], ["Si", 0.8288, 0.6674, 0.5664], ["Si", 0.8351, 0.1691, 0.5654], ["C", 0.1644, 0.6675, 0.5534], ["C", 0.3322, 0.0061, 0.5531], ["C", 0.1655, 0.169, 0.5537], ["C", 0.3336, 0.5054, 0.554], ["C", 0.5009, 0.8381, 0.5526], ["C", 0.5021, 0.3406, 0.5539], ["C", 0.6669, 0.6709, 0.5528], ["C", 0.8382, 0.004, 0.5534], ["C", 0.6657, 0.1688, 0.5543], ["C", 0.8343, 0.5022, 0.5541], ["C", 0.9987, 0.8352, 0.5543], ["C", 0.9989, 0.3356, 0.5517], ["Si", 0.166, 0.6661, 0.5144], ["Si", 0.3332, 0.0014, 0.5144], ["Si", 0.1659, 0.1665, 0.5147], ["Si", 0.3338, 0.5012, 0.5148], ["Si", 0.5001, 0.834, 0.5142], ["Si", 0.5006, 0.3349, 0.5149], ["Si", 0.6663, 0.6669, 0.5145], ["Si", 0.8349, 0.0007, 0.5146], ["Si", 0.6662, 0.167, 0.5148], ["Si", 0.8334, 0.5001, 0.5148], ["Si", 0.9994, 0.8339, 0.5148], ["Si", 0.9998, 0.3338, 0.5138], ["C", 0.1667, 0.5, 0.5015], ["C", 0.3333, 0.8333, 0.5015], ["C", 0.1667, 1.0, 0.5015], ["C", 0.3333, 0.3333, 0.5015], ["C", 0.5, 0.6667, 0.5015], ["C", 0.5, 0.1667, 0.5015], ["C", 0.6667, 0.5, 0.5015], ["C", 0.8333, 0.8333, 0.5015], ["C", 0.6667, 1.0, 0.5015], ["C", 0.8333, 0.3333, 0.5015], ["C", 0.0, 0.6667, 0.5015], ["C", 0.0, 0.1667, 0.5015], ["Si", 0.1667, 0.5, 0.4623], ["Si", 0.3333, 0.8333, 0.4623], ["Si", 0.1667, 1.0, 0.4623], ["Si", 0.3333, 0.3333, 0.4623], ["Si", 0.5, 0.6667, 0.4623], ["Si", 0.5, 0.1667, 0.4623], ["Si", 0.6667, 0.5, 0.4623], ["Si", 0.8333, 0.8333, 0.4623], ["Si", 0.6667, 1.0, 0.4623], ["Si", 0.8333, 0.3333, 0.4623], ["Si", 0.0, 0.6667, 0.4623], ["Si", 0.0, 0.1667, 0.4623], ["C", 0.1667, 0.6667, 0.4493], ["C", 0.3333, 0.0, 0.4493], ["C", 0.1667, 0.1667, 0.4493], ["C", 0.3333, 0.5, 0.4493], ["C", 0.5, 0.8333, 0.4493], ["C", 0.5, 0.3333, 0.4493], ["C", 0.6667, 0.6667, 0.4493], ["C", 0.8333, 0.0, 0.4493], ["C", 0.6667, 0.1667, 0.4493], ["C", 0.8333, 0.5, 0.4493], ["C", 0.0, 0.8333, 0.4493], ["C", 0.0, 0.3333, 0.4493], ["Si", 0.1667, 0.6667, 0.4103], ["Si", 0.3333, 0.0, 0.4103], ["Si", 0.1667, 0.1667, 0.4103], ["Si", 0.3333, 0.5, 0.4103], ["Si", 0.5, 0.8333, 0.4103], ["Si", 0.5, 0.3333, 0.4103], ["Si", 0.6667, 0.6667, 0.4103], ["Si", 0.8333, 0.0, 0.4103], ["Si", 0.6667, 0.1667, 0.4103], ["Si", 0.8333, 0.5, 0.4103], ["Si", 0.0, 0.8333, 0.4103], ["Si", 0.0, 0.3333, 0.4103], ["C", 1.0, 0.5, 0.3974], ["C", 0.1667, 0.8333, 0.3974], ["C", 0.0, 0.0, 0.3974], ["C", 0.1667, 0.3333, 0.3974], ["C", 0.3333, 0.6667, 0.3974], ["C", 0.3333, 0.1667, 0.3974], ["C", 0.5, 0.5, 0.3974], ["C", 0.6667, 0.8333, 0.3974], ["C", 0.5, 1.0, 0.3974], ["C", 0.6667, 0.3333, 0.3974], ["C", 0.8333, 0.6667, 0.3974], ["C", 0.8333, 0.1667, 0.3974], ["Si", 1.0, 0.5, 0.3582], ["Si", 0.1667, 0.8333, 0.3582], ["Si", 0.0, 0.0, 0.3582], ["Si", 0.1667, 0.3333, 0.3582], ["Si", 0.3333, 0.6667, 0.3582], ["Si", 0.3333, 0.1667, 0.3582], ["Si", 0.5, 0.5, 0.3582], ["Si", 0.6667, 0.8333, 0.3582], ["Si", 0.5, 1.0, 0.3582], ["Si", 0.6667, 0.3333, 0.3582], ["Si", 0.8333, 0.6667, 0.3582], ["Si", 0.8333, 0.1667, 0.3582], ["C", 0.1667, 0.6667, 0.3452], ["C", 0.3333, 0.0, 0.3452], ["C", 0.1667, 0.1667, 0.3452], ["C", 0.3333, 0.5, 0.3452], ["C", 0.5, 0.8333, 0.3452], ["C", 0.5, 0.3333, 0.3452], ["C", 0.6667, 0.6667, 0.3452], ["C", 0.8333, 0.0, 0.3452], ["C", 0.6667, 0.1667, 0.3452], ["C", 0.8333, 0.5, 0.3452], ["C", 0.0, 0.8333, 0.3452], ["C", 0.0, 0.3333, 0.3452], ["H", 0.1667, 0.6667, 0.3231], ["H", 0.3333, 0.0, 0.3231], ["H", 0.1667, 0.1667, 0.3231], ["H", 0.3333, 0.5, 0.3231], ["H", 0.5, 0.8333, 0.3231], ["H", 0.5, 0.3333, 0.3231], ["H", 0.6667, 0.6667, 0.3231], ["H", 0.8333, 0.0, 0.3231], ["H", 0.6667, 0.1667, 0.3231], ["H", 0.8333, 0.5, 0.3231], ["H", 0.0, 0.8333, 0.3231], ["H", 0.0, 0.3333, 0.3231], ["Si", 0.0037, 0.508, 0.0007], ["Si", 0.1674, 0.8354, 0.0007], ["Si", 0.9985, 0.9976, 0.9981], ["Si", 0.1632, 0.3387, 0.9981], ["Si", 0.3314, 0.6706, 0.9995], ["Si", 0.3351, 0.1702, 0.9998], ["Si", 0.5062, 0.5084, 0.9986], ["Si", 0.6686, 0.8359, 0.0012], ["Si", 0.5009, 0.0041, 0.0005], ["Si", 0.6666, 0.3342, 0.0002], ["Si", 0.8327, 0.6697, 0.0008], ["Si", 0.838, 0.1708, 0.9993], ["C", 0.1687, 0.6707, 0.0146], ["C", 0.3334, 0.003, 0.0135], ["C", 0.1661, 0.1701, 0.011], ["C", 0.3347, 0.5029, 0.011], ["C", 0.4999, 0.836, 0.0124], ["C", 0.5011, 0.3387, 0.0127], ["C", 0.6673, 0.6695, 0.0145], ["C", 0.8353, 0.0034, 0.0129], ["C", 0.6698, 0.1688, 0.0132], ["C", 0.8332, 0.5017, 0.0125], ["C", 0.0009, 0.8345, 0.0132], ["C", 0.0004, 0.3384, 0.0132], ["Si", 0.1671, 0.6673, 0.0526], ["Si", 0.3331, 0.0004, 0.0521], ["Si", 0.1664, 0.1674, 0.051], ["Si", 0.3335, 0.5002, 0.0511], ["Si", 0.4996, 0.8337, 0.0518], ["Si", 0.5001, 0.3347, 0.0517], ["Si", 0.6666, 0.6668, 0.0525], ["Si", 0.834, 0.0007, 0.0517], ["Si", 0.6676, 0.167, 0.052], ["Si", 0.8332, 0.5001, 0.0519], ["Si", 0.0001, 0.8337, 0.0519], ["Si", 0.0001, 0.3341, 0.0519], ["C", 0.1667, 0.5, 0.0649], ["C", 0.3333, 0.8333, 0.0649], ["C", 0.1667, 1.0, 0.0649], ["C", 0.3333, 0.3333, 0.0649], ["C", 0.5, 0.6667, 0.0649], ["C", 0.5, 0.1667, 0.0649], ["C", 0.6667, 0.5, 0.0649], ["C", 0.8333, 0.8333, 0.0649], ["C", 0.6667, 1.0, 0.0649], ["C", 0.8333, 0.3333, 0.0649], ["C", 0.0, 0.6667, 0.0649], ["C", 0.0, 0.1667, 0.0649], ["Si", 0.1667, 0.5, 0.1041], ["Si", 0.3333, 0.8333, 0.1041], ["Si", 0.1667, 1.0, 0.1041], ["Si", 0.3333, 0.3333, 0.1041], ["Si", 0.5, 0.6667, 0.1041], ["Si", 0.5, 0.1667, 0.1041], ["Si", 0.6667, 0.5, 0.1041], ["Si", 0.8333, 0.8333, 0.1041], ["Si", 0.6667, 1.0, 0.1041], ["Si", 0.8333, 0.3333, 0.1041], ["Si", 0.0, 0.6667, 0.1041], ["Si", 0.0, 0.1667, 0.1041], ["C", 0.1667, 0.6667, 0.1171], ["C", 0.3333, 0.0, 0.1171], ["C", 0.1667, 0.1667, 0.1171], ["C", 0.3333, 0.5, 0.1171], ["C", 0.5, 0.8333, 0.1171], ["C", 0.5, 0.3333, 0.1171], ["C", 0.6667, 0.6667, 0.1171], ["C", 0.8333, 0.0, 0.1171], ["C", 0.6667, 0.1667, 0.1171], ["C", 0.8333, 0.5, 0.1171], ["C", 0.0, 0.8333, 0.1171], ["C", 0.0, 0.3333, 0.1171], ["Si", 0.1667, 0.6667, 0.1561], ["Si", 0.3333, 0.0, 0.1561], ["Si", 0.1667, 0.1667, 0.1561], ["Si", 0.3333, 0.5, 0.1561], ["Si", 0.5, 0.8333, 0.1561], ["Si", 0.5, 0.3333, 0.1561], ["Si", 0.6667, 0.6667, 0.1561], ["Si", 0.8333, 0.0, 0.1561], ["Si", 0.6667, 0.1667, 0.1561], ["Si", 0.8333, 0.5, 0.1561], ["Si", 0.0, 0.8333, 0.1561], ["Si", 0.0, 0.3333, 0.1561], ["C", 1.0, 0.5, 0.169], ["C", 0.1667, 0.8333, 0.169], ["C", 0.0, 0.0, 0.169], ["C", 0.1667, 0.3333, 0.169], ["C", 0.3333, 0.6667, 0.169], ["C", 0.3333, 0.1667, 0.169], ["C", 0.5, 0.5, 0.169], ["C", 0.6667, 0.8333, 0.169], ["C", 0.5, 1.0, 0.169], ["C", 0.6667, 0.3333, 0.169], ["C", 0.8333, 0.6667, 0.169], ["C", 0.8333, 0.1667, 0.169], ["Si", 1.0, 0.5, 0.2082], ["Si", 0.1667, 0.8333, 0.2082], ["Si", 0.0, 0.0, 0.2082], ["Si", 0.1667, 0.3333, 0.2082], ["Si", 0.3333, 0.6667, 0.2082], ["Si", 0.3333, 0.1667, 0.2082], ["Si", 0.5, 0.5, 0.2082], ["Si", 0.6667, 0.8333, 0.2082], ["Si", 0.5, 1.0, 0.2082], ["Si", 0.6667, 0.3333, 0.2082], ["Si", 0.8333, 0.6667, 0.2082], ["Si", 0.8333, 0.1667, 0.2082], ["C", 0.1667, 0.6667, 0.2212], ["C", 0.3333, 0.0, 0.2212], ["C", 0.1667, 0.1667, 0.2212], ["C", 0.3333, 0.5, 0.2212], ["C", 0.5, 0.8333, 0.2212], ["C", 0.5, 0.3333, 0.2212], ["C", 0.6667, 0.6667, 0.2212], ["C", 0.8333, 0.0, 0.2212], ["C", 0.6667, 0.1667, 0.2212], ["C", 0.8333, 0.5, 0.2212], ["C", 0.0, 0.8333, 0.2212], ["C", 0.0, 0.3333, 0.2212], ["H", 0.1667, 0.6667, 0.2433], ["H", 0.3333, 0.0, 0.2433], ["H", 0.1667, 0.1667, 0.2433], ["H", 0.3333, 0.5, 0.2433], ["H", 0.5, 0.8333, 0.2433], ["H", 0.5, 0.3333, 0.2433], ["H", 0.6667, 0.6667, 0.2433], ["H", 0.8333, 0.0, 0.2433], ["H", 0.6667, 0.1667, 0.2433], ["H", 0.8333, 0.5, 0.2433], ["H", 0.0, 0.8333, 0.2433], ["H", 0.0, 0.3333, 0.2433], ["O", 0.5526, 0.19, 0.8701], ["Si", 0.9962, 0.273, 0.9439], ["Si", 0.454, 0.9118, 0.6674], ["O", 0.6805, 0.3204, 0.704], ["In", 0.7222, 0.8725, 0.8523], ["O", 0.417, 0.3203, 0.8962], ["O", 0.9871, 0.7887, 0.6395], ["O", 0.4814, 0.0687, 0.7301], ["O", 0.4315, 0.8164, 0.6948], ["O", 0.9989, 0.4704, 0.6009], ["O", 0.1879, 0.1631, 0.7905], ["O", 0.4509, 0.8621, 0.7608], ["O", 0.3093, 0.6754, 0.966], ["In", 0.9192, 0.9452, 0.9254], ["In", 0.0823, 0.4971, 0.8283], ["O", 0.7494, 0.0894, 0.7404], ["Si", 0.0008, 0.3242, 0.6132], ["O", 0.0358, 0.1702, 0.9254], ["Si", 0.8771, 0.4997, 0.7756], ["Si", 0.8218, 0.6661, 0.6327], ["O", 0.7066, 0.4124, 0.9005], ["Si", 0.682, 0.6862, 0.9531], ["O", 0.3598, 0.17, 0.9664], ["O", 0.6804, 0.856, 0.5986], ["O", 0.2812, 0.3279, 0.6451], ["O", 0.1833, 0.4307, 0.6857], ["O", 0.8971, 0.8351, 0.8488], ["Si", 0.5037, 0.1677, 0.9541], ["O", 0.9777, 0.1246, 0.8253], ["O", 0.1511, 0.3881, 0.804], ["In", 0.4077, 0.0687, 0.8414], ["In", 0.2033, 0.2224, 0.8948], ["In", 0.8018, 0.5415, 0.7021], ["O", 0.8136, 0.6694, 0.9674], ["O", 0.8284, 0.7464, 0.6972], ["O", 0.8588, 0.1794, 0.9657], ["O", 0.6684, 0.343, 0.6008], ["O", 0.5357, 0.6072, 0.7744], ["O", 0.7458, 0.9432, 0.6889], ["Si", 0.406, 0.7836, 0.8504], ["Si", 0.5186, 0.1834, 0.7039], ["In", 0.7931, 0.1029, 0.6534], ["O", 0.7344, 0.747, 0.9224], ["O", 0.8397, 0.0612, 0.874], ["O", 0.2133, 0.8345, 0.7362], ["Si", 0.8891, 0.2264, 0.7518], ["Si", 0.3624, 0.9476, 0.7517], ["In", 0.5923, 0.9227, 0.7222], ["O", 0.1129, 0.2937, 0.8677], ["O", 0.3393, 0.7084, 0.5998], ["O", 0.1456, 0.3363, 0.5986], ["O", 0.4907, 0.0727, 0.6783], ["O", 0.9615, 0.6074, 0.7494], ["O", 0.589, 0.5012, 0.7297], ["O", 0.8924, 0.301, 0.848], ["O", 0.5015, 0.024, 0.967], ["Si", 0.1662, 0.6764, 0.9534], ["Si", 0.4315, 0.4029, 0.7134], ["O", 0.4536, 0.4874, 0.6845], ["O", 0.959, 0.3636, 0.9231], ["Si", 0.1688, 0.43, 0.7189], ["O", 0.8141, 0.6587, 0.5997], ["O", 0.1921, 0.5803, 0.7323], ["O", 0.1827, 0.8369, 0.5991], ["O", 0.4366, 0.2269, 0.8156], ["Si", 0.0766, 0.2191, 0.7984], ["O", 0.0069, 0.3062, 0.7271], ["Si", 0.8087, 0.8464, 0.6756], ["Si", 0.1012, 0.6655, 0.728], ["Si", 0.5754, 0.4894, 0.7645], ["In", 0.4838, 0.7472, 0.794], ["O", 0.5341, 0.539, 0.9647], ["O", 0.8551, 0.1846, 0.5989], ["O", 0.9942, 0.9807, 0.9657], ["O", 0.5027, 0.1611, 0.9218], ["O", 0.3607, 0.6081, 0.6486], ["O", 0.7253, 0.5053, 0.7764], ["Si", 0.334, 0.2229, 0.6329], ["Si", 0.0442, 0.9607, 0.6342], ["O", 0.9603, 0.1654, 0.7736], ["O", 0.7278, 0.2488, 0.6472], ["O", 0.3344, 0.1983, 0.5997], ["O", 0.1411, 0.3502, 0.9649], ["O", 0.3022, 0.7991, 0.8735], ["O", 0.0232, 0.5366, 0.9673], ["Si", 0.3505, 0.1885, 0.7874], ["O", 0.6467, 0.3116, 0.9668], ["O", 0.7241, 0.7314, 0.648], ["O", 0.0115, 0.9954, 0.6026], ["O", 0.7622, 0.508, 0.6464], ["O", 0.5834, 0.9234, 0.6471], ["O", 0.9393, 0.9829, 0.6567], ["O", 0.4694, 0.9887, 0.5997], ["O", 0.4963, 0.2795, 0.6436], ["Si", 0.1469, 0.6967, 0.8877], ["O", 0.2969, 0.3996, 0.7301], ["O", 0.0707, 0.5434, 0.8717], ["O", 0.3127, 0.6646, 0.8257], ["O", 0.331, 0.0344, 0.7752], ["O", 0.9632, 0.557, 0.804], ["O", 0.1683, 0.8191, 0.9669], ["O", 0.5054, 0.5282, 0.601], ["In", 0.8855, 0.8433, 0.7982], ["O", 0.6698, 0.8203, 0.9678], ["Si", 0.047, 0.8923, 0.8658], ["Si", 0.5434, 0.2776, 0.8959], ["In", 0.5353, 0.7096, 0.6253], ["O", 0.1666, 0.6814, 0.9206], ["O", 0.0376, 0.7571, 0.8835], ["Si", 0.9552, 0.1906, 0.8543], ["O", 0.4455, 0.3219, 0.7666], ["O", 0.4032, 0.241, 0.7066], ["O", 0.992, 0.2781, 0.6444], ["O", 0.0209, 0.6295, 0.6987], ["O", 0.8502, 0.3405, 0.7667], ["O", 0.4854, 0.932, 0.8323], ["O", 0.1887, 0.9793, 0.8476], ["In", 0.8641, 0.3762, 0.8868], ["Si", 0.3162, 0.4642, 0.6651], ["O", 0.3168, 0.8503, 0.6459], ["Si", 0.6625, 0.3368, 0.6344], ["Si", 0.3267, 0.847, 0.6131], ["O", 0.2108, 0.06, 0.6428], ["O", 0.0621, 0.9968, 0.8925], ["O", 0.6895, 0.8458, 0.8103], ["O", 0.5178, 0.7487, 0.8659]]}, "structure_after_r2scan": {"lattice_angstrom": [[9.228, 5.328, 0.0], [-9.228, 5.328, 0.0], [0.0, 0.0, 48.383]], "sites_fractional": [["Si", 0.9979, 0.4946, 0.5666], ["Si", 0.1662, 0.833, 0.5657], ["Si", 0.9995, 0.9975, 0.5684], ["Si", 0.1649, 0.334, 0.5652], ["Si", 0.3329, 0.6698, 0.5657], ["Si", 0.3321, 0.1715, 0.5669], ["Si", 0.4998, 0.5036, 0.5679], ["Si", 0.6678, 0.8363, 0.5668], ["Si", 0.4959, 0.9986, 0.5661], ["Si", 0.6638, 0.3321, 0.5668], ["Si", 0.8267, 0.6615, 0.5661], ["Si", 0.8339, 0.1654, 0.5647], ["C", 0.1634, 0.6644, 0.5536], ["C", 0.3313, 0.0028, 0.5534], ["C", 0.1637, 0.1651, 0.554], ["C", 0.3324, 0.5019, 0.5539], ["C", 0.4998, 0.8344, 0.553], ["C", 0.4995, 0.3356, 0.554], ["C", 0.6655, 0.6682, 0.5533], ["C", 0.8355, 0.9996, 0.5538], ["C", 0.6646, 0.1649, 0.5542], ["C", 0.8323, 0.4976, 0.554], ["C", 0.9974, 0.8308, 0.5548], ["C", 0.9983, 0.3324, 0.5518], ["Si", 0.1658, 0.6657, 0.5144], ["Si", 0.3331, 0.001, 0.5145], ["Si", 0.1656, 0.1658, 0.5147], ["Si", 0.3336, 0.5007, 0.5146], ["Si", 0.5002, 0.8334, 0.5143], ["Si", 0.5, 0.3341, 0.5148], ["Si", 0.6661, 0.6668, 0.5146], ["Si", 0.8343, 0.9997, 0.5146], ["Si", 0.6659, 0.1661, 0.5146], ["Si", 0.8332, 0.4994, 0.5146], ["Si", 0.9994, 0.8331, 0.5149], ["Si", 0.9998, 0.3334, 0.5137], ["C", 0.1667, 0.5, 0.5015], ["C", 0.3333, 0.8333, 0.5015], ["C", 0.1667, 1.0, 0.5015], ["C", 0.3333, 0.3333, 0.5015], ["C", 0.5, 0.6667, 0.5015], ["C", 0.5, 0.1667, 0.5015], ["C", 0.6667, 0.5, 0.5015], ["C", 0.8333, 0.8333, 0.5015], ["C", 0.6667, 1.0, 0.5015], ["C", 0.8333, 0.3333, 0.5015], ["C", 0.0, 0.6667, 0.5015], ["C", 0.0, 0.1667, 0.5015], ["Si", 0.1667, 0.5, 0.4623], ["Si", 0.3333, 0.8333, 0.4623], ["Si", 0.1667, 1.0, 0.4623], ["Si", 0.3333, 0.3333, 0.4623], ["Si", 0.5, 0.6667, 0.4623], ["Si", 0.5, 0.1667, 0.4623], ["Si", 0.6667, 0.5, 0.4623], ["Si", 0.8333, 0.8333, 0.4623], ["Si", 0.6667, 1.0, 0.4623], ["Si", 0.8333, 0.3333, 0.4623], ["Si", 0.0, 0.6667, 0.4623], ["Si", 0.0, 0.1667, 0.4623], ["C", 0.1667, 0.6667, 0.4493], ["C", 0.3333, 0.0, 0.4493], ["C", 0.1667, 0.1667, 0.4493], ["C", 0.3333, 0.5, 0.4493], ["C", 0.5, 0.8333, 0.4493], ["C", 0.5, 0.3333, 0.4493], ["C", 0.6667, 0.6667, 0.4493], ["C", 0.8333, 0.0, 0.4493], ["C", 0.6667, 0.1667, 0.4493], ["C", 0.8333, 0.5, 0.4493], ["C", 0.0, 0.8333, 0.4493], ["C", 0.0, 0.3333, 0.4493], ["Si", 0.1667, 0.6667, 0.4103], ["Si", 0.3333, 0.0, 0.4103], ["Si", 0.1667, 0.1667, 0.4103], ["Si", 0.3333, 0.5, 0.4103], ["Si", 0.5, 0.8333, 0.4103], ["Si", 0.5, 0.3333, 0.4103], ["Si", 0.6667, 0.6667, 0.4103], ["Si", 0.8333, 0.0, 0.4103], ["Si", 0.6667, 0.1667, 0.4103], ["Si", 0.8333, 0.5, 0.4103], ["Si", 0.0, 0.8333, 0.4103], ["Si", 0.0, 0.3333, 0.4103], ["C", 1.0, 0.5, 0.3974], ["C", 0.1667, 0.8333, 0.3974], ["C", 0.0, 0.0, 0.3974], ["C", 0.1667, 0.3333, 0.3974], ["C", 0.3333, 0.6667, 0.3974], ["C", 0.3333, 0.1667, 0.3974], ["C", 0.5, 0.5, 0.3974], ["C", 0.6667, 0.8333, 0.3974], ["C", 0.5, 1.0, 0.3974], ["C", 0.6667, 0.3333, 0.3974], ["C", 0.8333, 0.6667, 0.3974], ["C", 0.8333, 0.1667, 0.3974], ["Si", 1.0, 0.5, 0.3582], ["Si", 0.1667, 0.8333, 0.3582], ["Si", 0.0, 0.0, 0.3582], ["Si", 0.1667, 0.3333, 0.3582], ["Si", 0.3333, 0.6667, 0.3582], ["Si", 0.3333, 0.1667, 0.3582], ["Si", 0.5, 0.5, 0.3582], ["Si", 0.6667, 0.8333, 0.3582], ["Si", 0.5, 1.0, 0.3582], ["Si", 0.6667, 0.3333, 0.3582], ["Si", 0.8333, 0.6667, 0.3582], ["Si", 0.8333, 0.1667, 0.3582], ["C", 0.1667, 0.6667, 0.3452], ["C", 0.3333, 0.0, 0.3452], ["C", 0.1667, 0.1667, 0.3452], ["C", 0.3333, 0.5, 0.3452], ["C", 0.5, 0.8333, 0.3452], ["C", 0.5, 0.3333, 0.3452], ["C", 0.6667, 0.6667, 0.3452], ["C", 0.8333, 0.0, 0.3452], ["C", 0.6667, 0.1667, 0.3452], ["C", 0.8333, 0.5, 0.3452], ["C", 0.0, 0.8333, 0.3452], ["C", 0.0, 0.3333, 0.3452], ["H", 0.1667, 0.6667, 0.3231], ["H", 0.3333, 0.0, 0.3231], ["H", 0.1667, 0.1667, 0.3231], ["H", 0.3333, 0.5, 0.3231], ["H", 0.5, 0.8333, 0.3231], ["H", 0.5, 0.3333, 0.3231], ["H", 0.6667, 0.6667, 0.3231], ["H", 0.8333, 0.0, 0.3231], ["H", 0.6667, 0.1667, 0.3231], ["H", 0.8333, 0.5, 0.3231], ["H", 0.0, 0.8333, 0.3231], ["H", 0.0, 0.3333, 0.3231], ["Si", 0.0048, 0.5042, 0.0007], ["Si", 0.1687, 0.8313, 1.0], ["Si", 0.0021, 0.9967, 0.9994], ["Si", 0.1641, 0.3344, 0.9985], ["Si", 0.3346, 0.6677, 0.0008], ["Si", 0.3362, 0.1674, 0.9997], ["Si", 0.5051, 0.5043, 0.999], ["Si", 0.6697, 0.8342, 0.0009], ["Si", 0.5021, 0.0016, 0.0009], ["Si", 0.6678, 0.3321, 0.0003], ["Si", 0.8333, 0.6682, 0.0], ["Si", 0.8381, 0.1671, 0.9998], ["C", 0.1695, 0.6678, 0.0144], ["C", 0.3333, 0.9997, 0.0131], ["C", 0.1686, 0.1685, 0.0114], ["C", 0.3348, 0.4992, 0.0113], ["C", 0.5023, 0.8344, 0.0125], ["C", 0.502, 0.3362, 0.0125], ["C", 0.6679, 0.6674, 0.0139], ["C", 0.8362, 0.0003, 0.0128], ["C", 0.671, 0.167, 0.0132], ["C", 0.8346, 0.5008, 0.0118], ["C", 0.002, 0.8311, 0.0127], ["C", 0.001, 0.3353, 0.013], ["Si", 0.1671, 0.667, 0.0526], ["Si", 0.3327, 0.9996, 0.052], ["Si", 0.1671, 0.1672, 0.0513], ["Si", 0.3334, 0.4992, 0.0514], ["Si", 0.5003, 0.8337, 0.052], ["Si", 0.5001, 0.3342, 0.0517], ["Si", 0.6668, 0.6665, 0.0523], ["Si", 0.8338, 1.0, 0.0519], ["Si", 0.6678, 0.1667, 0.0521], ["Si", 0.8334, 0.5, 0.0517], ["Si", 0.0003, 0.8327, 0.0518], ["Si", 0.0001, 0.3337, 0.052], ["C", 0.1667, 0.5, 0.0649], ["C", 0.3333, 0.8333, 0.0649], ["C", 0.1667, 1.0, 0.0649], ["C", 0.3333, 0.3333, 0.0649], ["C", 0.5, 0.6667, 0.0649], ["C", 0.5, 0.1667, 0.0649], ["C", 0.6667, 0.5, 0.0649], ["C", 0.8333, 0.8333, 0.0649], ["C", 0.6667, 1.0, 0.0649], ["C", 0.8333, 0.3333, 0.0649], ["C", 0.0, 0.6667, 0.0649], ["C", 0.0, 0.1667, 0.0649], ["Si", 0.1667, 0.5, 0.1041], ["Si", 0.3333, 0.8333, 0.1041], ["Si", 0.1667, 1.0, 0.1041], ["Si", 0.3333, 0.3333, 0.1041], ["Si", 0.5, 0.6667, 0.1041], ["Si", 0.5, 0.1667, 0.1041], ["Si", 0.6667, 0.5, 0.1041], ["Si", 0.8333, 0.8333, 0.1041], ["Si", 0.6667, 1.0, 0.1041], ["Si", 0.8333, 0.3333, 0.1041], ["Si", 0.0, 0.6667, 0.1041], ["Si", 0.0, 0.1667, 0.1041], ["C", 0.1667, 0.6667, 0.1171], ["C", 0.3333, 0.0, 0.1171], ["C", 0.1667, 0.1667, 0.1171], ["C", 0.3333, 0.5, 0.1171], ["C", 0.5, 0.8333, 0.1171], ["C", 0.5, 0.3333, 0.1171], ["C", 0.6667, 0.6667, 0.1171], ["C", 0.8333, 0.0, 0.1171], ["C", 0.6667, 0.1667, 0.1171], ["C", 0.8333, 0.5, 0.1171], ["C", 0.0, 0.8333, 0.1171], ["C", 0.0, 0.3333, 0.1171], ["Si", 0.1667, 0.6667, 0.1561], ["Si", 0.3333, 0.0, 0.1561], ["Si", 0.1667, 0.1667, 0.1561], ["Si", 0.3333, 0.5, 0.1561], ["Si", 0.5, 0.8333, 0.1561], ["Si", 0.5, 0.3333, 0.1561], ["Si", 0.6667, 0.6667, 0.1561], ["Si", 0.8333, 0.0, 0.1561], ["Si", 0.6667, 0.1667, 0.1561], ["Si", 0.8333, 0.5, 0.1561], ["Si", 0.0, 0.8333, 0.1561], ["Si", 0.0, 0.3333, 0.1561], ["C", 1.0, 0.5, 0.169], ["C", 0.1667, 0.8333, 0.169], ["C", 0.0, 0.0, 0.169], ["C", 0.1667, 0.3333, 0.169], ["C", 0.3333, 0.6667, 0.169], ["C", 0.3333, 0.1667, 0.169], ["C", 0.5, 0.5, 0.169], ["C", 0.6667, 0.8333, 0.169], ["C", 0.5, 1.0, 0.169], ["C", 0.6667, 0.3333, 0.169], ["C", 0.8333, 0.6667, 0.169], ["C", 0.8333, 0.1667, 0.169], ["Si", 1.0, 0.5, 0.2082], ["Si", 0.1667, 0.8333, 0.2082], ["Si", 0.0, 0.0, 0.2082], ["Si", 0.1667, 0.3333, 0.2082], ["Si", 0.3333, 0.6667, 0.2082], ["Si", 0.3333, 0.1667, 0.2082], ["Si", 0.5, 0.5, 0.2082], ["Si", 0.6667, 0.8333, 0.2082], ["Si", 0.5, 1.0, 0.2082], ["Si", 0.6667, 0.3333, 0.2082], ["Si", 0.8333, 0.6667, 0.2082], ["Si", 0.8333, 0.1667, 0.2082], ["C", 0.1667, 0.6667, 0.2212], ["C", 0.3333, 0.0, 0.2212], ["C", 0.1667, 0.1667, 0.2212], ["C", 0.3333, 0.5, 0.2212], ["C", 0.5, 0.8333, 0.2212], ["C", 0.5, 0.3333, 0.2212], ["C", 0.6667, 0.6667, 0.2212], ["C", 0.8333, 0.0, 0.2212], ["C", 0.6667, 0.1667, 0.2212], ["C", 0.8333, 0.5, 0.2212], ["C", 0.0, 0.8333, 0.2212], ["C", 0.0, 0.3333, 0.2212], ["H", 0.1667, 0.6667, 0.2433], ["H", 0.3333, 0.0, 0.2433], ["H", 0.1667, 0.1667, 0.2433], ["H", 0.3333, 0.5, 0.2433], ["H", 0.5, 0.8333, 0.2433], ["H", 0.5, 0.3333, 0.2433], ["H", 0.6667, 0.6667, 0.2433], ["H", 0.8333, 0.0, 0.2433], ["H", 0.6667, 0.1667, 0.2433], ["H", 0.8333, 0.5, 0.2433], ["H", 0.0, 0.8333, 0.2433], ["H", 0.0, 0.3333, 0.2433], ["O", 0.4928, 0.0848, 0.8728], ["Si", 0.996, 0.26, 0.9447], ["Si", 0.4512, 0.89, 0.6694], ["O", 0.6742, 0.2917, 0.7068], ["In", 0.6841, 0.7902, 0.868], ["O", 0.4066, 0.2768, 0.8903], ["O", 0.9784, 0.7724, 0.6382], ["O", 0.471, 0.0393, 0.7334], ["O", 0.4154, 0.791, 0.6966], ["O", 0.9969, 0.4665, 0.6007], ["O", 0.1549, 0.0874, 0.7892], ["O", 0.4596, 0.8306, 0.7637], ["O", 0.3194, 0.6704, 0.9671], ["In", 0.9162, 0.9287, 0.9298], ["In", 0.0722, 0.4393, 0.8292], ["O", 0.7311, 0.0613, 0.7401], ["Si", 0.0047, 0.3248, 0.6129], ["O", 0.0277, 0.153, 0.9245], ["Si", 0.8685, 0.4587, 0.7804], ["Si", 0.8145, 0.6425, 0.6322], ["O", 0.6863, 0.3558, 0.8867], ["Si", 0.6733, 0.6784, 0.9527], ["O", 0.3616, 0.167, 0.9658], ["O", 0.6742, 0.8508, 0.6002], ["O", 0.2788, 0.3153, 0.6472], ["O", 0.1803, 0.409, 0.6894], ["O", 0.8574, 0.7577, 0.8623], ["Si", 0.5066, 0.1645, 0.9546], ["O", 0.966, 0.0637, 0.8257], ["O", 0.1372, 0.3275, 0.8046], ["In", 0.3589, 0.9808, 0.8418], ["In", 0.1985, 0.1907, 0.8974], ["In", 0.8124, 0.4969, 0.6944], ["O", 0.8131, 0.6719, 0.966], ["O", 0.8504, 0.7033, 0.6911], ["O", 0.8583, 0.1697, 0.9658], ["O", 0.6613, 0.3277, 0.6002], ["O", 0.5297, 0.5661, 0.7821], ["O", 0.7207, 0.8556, 0.6966], ["Si", 0.3799, 0.7206, 0.8504], ["Si", 0.5125, 0.153, 0.7068], ["In", 0.7841, 0.0759, 0.6413], ["O", 0.7226, 0.7369, 0.9208], ["O", 0.8303, 0.0042, 0.8755], ["O", 0.2143, 0.7971, 0.7411], ["Si", 0.8732, 0.1874, 0.753], ["Si", 0.3665, 0.9127, 0.7548], ["In", 0.5854, 0.8786, 0.7227], ["O", 0.1026, 0.2355, 0.8665], ["O", 0.3385, 0.6995, 0.6002], ["O", 0.1479, 0.335, 0.5987], ["O", 0.4853, 0.0487, 0.6805], ["O", 0.9756, 0.5814, 0.7587], ["O", 0.5658, 0.4584, 0.736], ["O", 0.8817, 0.2435, 0.8485], ["O", 0.5041, 0.0211, 0.9673], ["Si", 0.1765, 0.6661, 0.9541], ["Si", 0.4205, 0.3678, 0.717], ["O", 0.4462, 0.4605, 0.689], ["O", 0.9575, 0.3486, 0.9231], ["Si", 0.1607, 0.3945, 0.7224], ["O", 0.8046, 0.6391, 0.5995], ["O", 0.1919, 0.5413, 0.7387], ["O", 0.1852, 0.8328, 0.5996], ["O", 0.3724, 0.154, 0.8235], ["Si", 0.0576, 0.1623, 0.7972], ["O", 0.9976, 0.2713, 0.73], ["Si", 0.7954, 0.7997, 0.676], ["Si", 0.0997, 0.6256, 0.7348], ["Si", 0.5637, 0.447, 0.7699], ["In", 0.5001, 0.7249, 0.7975], ["O", 0.5298, 0.5329, 0.9645], ["O", 0.8571, 0.1797, 0.5987], ["O", 0.0099, 0.9873, 0.9666], ["O", 0.5125, 0.1558, 0.9224], ["O", 0.3628, 0.5919, 0.6524], ["O", 0.7162, 0.4624, 0.7803], ["Si", 0.3236, 0.207, 0.6334], ["Si", 0.0282, 0.9437, 0.6342], ["O", 0.9324, 0.1092, 0.7745], ["O", 0.7075, 0.2151, 0.6461], ["O", 0.3257, 0.1854, 0.6002], ["O", 0.142, 0.3371, 0.9645], ["O", 0.2771, 0.7617, 0.8696], ["O", 0.0295, 0.5276, 0.9669], ["Si", 0.3287, 0.1338, 0.7917], ["O", 0.6487, 0.3098, 0.9667], ["O", 0.7074, 0.6933, 0.6479], ["O", 0.0002, 0.9863, 0.603], ["O", 0.7643, 0.4825, 0.6459], ["O", 0.587, 0.8986, 0.6513], ["O", 0.9097, 0.9512, 0.6564], ["O", 0.4717, 0.9817, 0.6001], ["O", 0.4873, 0.2601, 0.6436], ["Si", 0.1437, 0.6491, 0.8898], ["O", 0.2788, 0.3501, 0.7333], ["O", 0.0712, 0.4987, 0.8729], ["O", 0.2964, 0.6005, 0.8265], ["O", 0.3354, 0.9902, 0.781], ["O", 0.9408, 0.5026, 0.8109], ["O", 0.1711, 0.8085, 0.9658], ["O", 0.4988, 0.514, 0.6009], ["In", 0.9108, 0.8432, 0.821], ["O", 0.6731, 0.8195, 0.9669], ["Si", 0.0211, 0.829, 0.8742], ["Si", 0.5236, 0.2213, 0.8915], ["In", 0.5235, 0.6872, 0.6251], ["O", 0.1935, 0.6551, 0.9212], ["O", 0.0271, 0.7022, 0.8908], ["Si", 0.9414, 0.1327, 0.8555], ["O", 0.4324, 0.2799, 0.7752], ["O", 0.3958, 0.2089, 0.7092], ["O", 0.9841, 0.269, 0.6438], ["O", 0.0203, 0.5787, 0.7057], ["O", 0.8442, 0.3018, 0.7706], ["O", 0.4683, 0.8654, 0.8308], ["O", 0.1123, 0.8838, 0.8449], ["In", 0.8608, 0.3343, 0.8865], ["Si", 0.3149, 0.4465, 0.6686], ["O", 0.3227, 0.8389, 0.646], ["Si", 0.6505, 0.3108, 0.6333], ["Si", 0.3281, 0.8402, 0.6132], ["O", 0.1938, 0.0459, 0.6434], ["O", 0.0656, 0.9564, 0.8971], ["O", 0.6956, 0.79, 0.8219], ["O", 0.4716, 0.6809, 0.8712]]}, "definitions": "The barrier for holes is the channel's valence edge less the insulator's, and that for electrons is the insulator's conduction edge less the channel's. By our own rule, the glass's valence edge passes over one filled level for every 20 anions, which in oxides usually puts it 0.2 to 0.7 eV under the highest, and with nitrogen can put it further. Its conduction edge passes over up to as many empty levels that are spread over fewer than ten atoms.", "notes_on_the_results": {"why_null": "Most of this design's stacks have no gap, so charge can cross their interfaces and pin the line-up. The mean barriers are left null, as are those of each stack with no gap."}, "run_times": ["r²SCAN and HSE06 on the channel's crystal (8 atoms): 8 s on 16 vCPUs (Intel Xeon).", "melt, quench and vibrations of the glass with PET-MAD, 6 runs (114 atoms): 982 to 2,433 s each on 4 vCPUs (AMD EPYC, Intel Xeon).", "r²SCAN relaxation of the glass in the DFT code, 6 runs (114 atoms): 169 to 871 s each on 16 vCPUs (AMD EPYC).", "levels of the glass in the DFT code, once with HSE06 and twice with dielectric-dependent PBE0, 6 runs (114 atoms): 224 to 429 s each on 16 vCPUs (AMD EPYC, Intel Xeon).", "melt and quench of the insulator on the channel with PET-MAD, 10 runs (294 atoms): 911 to 2,021 s each on 16 vCPUs (AMD EPYC, Intel Xeon).", "r²SCAN relaxation of the stack in the DFT code, 10 runs (390 atoms): 237 to 1,287 s each on 16 vCPUs (AMD EPYC, Intel Xeon)."]}